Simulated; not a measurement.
{"formula": "ErMoO4Cl", "space_group": "C2/m", "property": "point defect", "of": {"defect": "interstitial O"}, "method": {"name": "r²SCAN supercell at one k-point, searched from several starting structures in PBEsol, relaxed in VASP, given its energies by single points in our DFT code, corrected for its size, and set against HSE06's band edges", "program": "VASP 6.6.1 for the supercells' structures, with our DFT code for their energies, our DFT code for the band edges and the permittivity, and pydefect 0.10.1 for the correction", "known_error": "This sort of defect wasn't checked systematically, but donors' levels deeper than 0.1 eV were 0.4 eV from measured ones on average, and anion vacancies' 0.6 eV, and localised holes were up to 0.8 eV too deep; formation energies were 0.5 eV off for Schottky and Frenkel pairs, nearly all in halides, and a like calculation of neutral oxygen vacancies was 0.8 eV off. All those tests but the oxygen vacancies' had VASP's energies for the supercells, and not our DFT code's. The cells weren't relaxed again in our DFT code, which would usually change the energies only slightly. A capture's relaxation and emission peak are more sensitive to that."}, "notes": ["Charges from +2 to −2 were calculated, in a supercell of 56 atoms whose images lie 9.9 Å apart. There, at one mean-value k-point, away from Γ, VASP relaxed 16 defect structures with PBEsol, and then, with r²SCAN, the best at each charge that the defect held. A relaxation stops, often at its first step in the second functional, once it is predicted to gain under 4 meV more in the first or 8 meV in the second, and that gain is counted. One that runs out of steps may have up to 50 meV left. The size correction (after Kumagai and Oba) uses a static permittivity of 8.2 to 10.2 by axis.", "Aligned by the mean electrostatic potential, HSE06's valence-band top lies 0.51 eV below r²SCAN's, and its conduction-band bottom 0.34 eV above r²SCAN's, whose gap is 2.91 eV with the supercell's settings. The 4f electrons of Er are held in the core, so any band edge, level or trapping that they would bring is left out. Unless it is said below, a deep level stays put while those edges move, so its depth changes by that edge's shift.", "The remaining notes are on the crystal's structure and ground state.", "Er is calculated as trivalent, with its 4f electrons held in the core, so their moment and levels are left out. Its PAW file is pslibrary's, regenerated with an added f projector that was set by agreement with VASP.", "The gap in r²SCAN is usually too narrow, but the 4f levels that are left out, above all Pr's and Tb's, can really lie inside a wide gap, and make the real one narrower still."], "caution": "Some of these results are doubtful; see the notes after them.", "values": {"host_band_gap_eV": 3.76, "stable_charges": [2, 1, 0, -1, -2], "transition_levels": [{"charges": "+2/+1", "above_valence_band_eV": 0.49, "below_conduction_band_eV": 3.27}, {"charges": "+1/0", "above_valence_band_eV": 0.86, "below_conduction_band_eV": 2.89}, {"charges": "0/-1", "above_valence_band_eV": null, "below_conduction_band_eV": null}, {"charges": "-1/-2", "above_valence_band_eV": 2.02, "below_conduction_band_eV": 1.74, "kind": "hole localised at the defect"}], "formation_energy_with_fermi_level_at_valence_band_top_eV": {"+2": 1.86, "+1": 2.35, "0": 3.21, "-1": 4.94, "-2": 6.95}, "formation_energy_with_fermi_level_in_mid_gap_eV": 3.06, "growth_for_these_energies": {"favours_the_defect": "most", "chemical_potentials_from_elements_at_0_K_eV": {"O": -1.85}, "in_equilibrium_with": ["Cl₂ gas at 1000 K and 1 bar", "solid Er₂Mo₃O₁₂ (structure by analogy)", "solid Er₂MoO₆ from the Materials Project"]}, "opposite_growth": {"chemical_potentials_from_elements_at_0_K_eV": {"O": -2.44}, "in_equilibrium_with": ["solid MoO₂ from the Materials Project", "solid ErOCl (structure by analogy)"], "adds_to_formation_energy_eV": 0.59}, "unpaired_electrons": {"+2": 0, "+1": 1, "0": 0, "-1": 1, "-2": 0}, "capture_of_a_carrier": {"charge_before": -1, "captures": "electron", "zero_phonon_line_eV": 1.74, "relaxation_energy_eV": 1.74, "mean_phonon_energy_meV": 49, "huang_rhys_factor": null, "classical_barrier_to_nonradiative_capture_eV": 0.0, "emission_peak_if_radiative_eV": null, "emission_width_at_300_K_eV": null}}, "structure": {"cell": {"a": 10.157, "b": 7.162, "c": 6.785, "beta": 107.41}, "sites": [["Er", "4i", 0.2229, 0, 0.1105], ["Mo", "4i", 0.3626, 0, 0.7314], ["O", "4i", 0.2954, 0, 0.4636], ["O", "4i", 0.4569, 0, 0.1989], ["O", "8j", 0.2006, 0.309, 0.1534], ["Cl", "4i", 0.0093, 0, 0.7645]], "relaxed_in": "r²SCAN", "starting_structure": "a calculated one from the Materials Project"}, "ground_state": {"method": "r²SCAN", "program": "our DFT code", "energy_above_hull_meV_per_atom": 0, "magnetic_order_without_4f_moments": "none"}, "notes_on_the_results": {"notes": ["The formation energies and levels are from single points in our DFT code with r²SCAN, at the same k-point, on the structures that VASP relaxed: the perfect cell's and the defect's at charges of +2, +1, 0, −1 and −2, and also as the trapped hole distorts it. The elements' energies are our DFT code's too, as the chemical potentials are. The structures, the spins, the orbitals that decide which states count and the relaxation that follows a capture are VASP's. So are r²SCAN's own gap and band edges above, and the energy by which the perfect crystal traps a carrier, which therefore compares only roughly with the energies here. Our DFT code holds the 4f electrons of Er in the core too, with an f projector that was set by agreement with VASP.", "The level (0/−1) isn't settled, since if the localised hole comes out too deep, it comes out too near the valence band. The crossing (0/−2) doesn't depend on that, and lies 1.87 eV above the valence-band top. At the level (−1/−2) the hole is localised on a pair of O that were 2.35 Å apart. Its energy is taken from the orbital that it empties, in the distorted cell with that orbital filled, since r²SCAN would spread it out, and moves with the valence-band top from r²SCAN to HSE06.", "At a charge of −2, it has 1 Mo at 1.79 Å and 1 Er at 2.23 Å, and one Cl atom has moved 0.7 Å away from it. At a charge of 0, it has 1 Cl at 1.65 Å. At a charge of +1, with one unpaired electron and 64% of the atoms' spin on one O, it has 1 Cl at 1.60 Å. At a charge of +2, it has 2 Cl at 1.70 to 1.76 Å, and one Cl atom has moved 1.6 Å off its site. At a charge of −1 the defect has the localised hole. It is shared by two O, which close from 2.35 to 2.14 Å and hold 44% and 35% of its orbital.", "From its element at 0 K, whatever else that would form, it costs 1.85 eV less.", "At a charge of −1 the defect can capture an electron from the conduction-band bottom, which frees 1.74 eV. The atoms then move, by 8.8 amu^½ Å in mass-weighted distance, and give 1.74 eV to phonons, so the emission peaks at 0.00 eV. Of that relaxation, 0.53 eV is the correction for the cell's size, mostly for the ions' polarisation beyond it. The motion and its forces are only those within the cell. By the forces that set off that motion, the phonons' mean energy is 49 meV, and so the Huang–Rhys factor is 35. That makes the band 0.69 eV wide at half its height in the cold, and 0.80 eV at 300 K. The two states' parabolas cross 0.00 eV up, which is the classical barrier to capture without light. Any error in HSE06's gap passes into these energies. Stiff modes rule the phonons' mean energy, and far softer ones the atoms' motion, so that Huang–Rhys factor can't be trusted. By these energies so much of what the capture frees goes to phonons that it would hardly give light, so its peak and width are only for information. The electron is taken from its band's edge, though by this method it first traps itself in this crystal, by 0.76 eV, which would lower the zero-phonon line by as much. In our tests in GaN, this method's emission peaks were 0.15 to 0.9 eV too low.", "By this method a hole also traps itself in the perfect crystal, by 0.87 eV, so no more than the rest of its depth binds it to the defect.", "These numbers aren't settled, and are only for information. Counted from the valence-band top, the runs put the level (0/−1) at 1.72 eV.", "Cl₂ and O₂ are taken as no richer than at 1000 K and 1 bar, and all else is at 0 K. With the Fermi level less than 0.28 eV below the conduction-band bottom its energy is below zero, so it would form until it had pushed the Fermi level back.", "The level (+2/+1) lies inside r²SCAN's own valence band, and would leave the gap if it moved with that edge to HSE06's. By this method, the last hole at a charge of +2 and +1 is bound hardly more deeply, if at all, than one that traps itself in the perfect crystal, which gains 0.87 eV with its self-interaction avoided. So it may belong or pass to the host, and those charges may not be stable. The charge −1 is stable by only 0.15 eV, which is within this method's error, so it may not be stable at all. Each charge's spin was chosen at a k-point that splits degenerate levels, and in PBEsol unless another came close there, so a higher one may be the true one. Only its likeliest places were calculated, so a lower one may have been missed. Only the nearest neighbours are listed, so longer bonds may be left out. In such a compound of Mo, HSE06's gap may be too wide as well as too narrow, and the levels' depths err with it. The edges' error also passes into the formation energies of charged states, and of those with a shallow or localised carrier."]}, "run_times": {"this_property": ["Our DFT code, r²SCAN single point (14 atoms, 48 k-points): 9 s on 4 vCPUs (AMD EPYC).", "Our DFT code, HSE06 single point with band energies (14 atoms, 48 k-points, bands at 5 k-points): 2.3 min on 16 vCPUs (AMD EPYC).", "Our DFT code, r²SCAN single point with band energies (14 atoms, 84 k-points, bands at 4 k-points): 12 s on 4 vCPUs (AMD EPYC).", "Our DFT code, r²SCAN DFPT Γ-point phonons, permittivity and Born charges with their ground state (14 atoms, 48 k-points): 4.8 min on 16 vCPUs (AMD EPYC).", "pydefect, finite-size charge corrections, 25 runs: 2 to 7 s each on 4 vCPUs, summing to 80 s.", "Our DFT code, r²SCAN single point, 7 runs (1 k-point): from 18 s to 37 s (both of those: 57 atoms, charged cell) on 16 vCPUs (Intel Xeon), summing to 3.1 min.", "Our DFT code, r²SCAN single point with band energies (14 atoms, 84 k-points, bands at 14 k-points): 6 s on 16 vCPUs (Intel Xeon).", "Its runs, timed or not, include those on the perfect crystal, and any on an element, but not those behind its hull of competing phases."]}}